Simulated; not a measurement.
{"formula": "Mn4P3", "space_group": "C2/m", "property": "electric field gradients and quadrupole couplings", "method": {"name": "r²SCAN", "program": "dft", "known_error": "In our tests on 74 crystals, none a known magnet or with a U, 83 quadrupole couplings lay typically 10% from the measured ones, but small ones can be far off, and in four salts with nearly degenerate d orbitals Fe's Mössbauer splittings were mostly 1.6 to 3 times too large."}, "notes": ["The gradients are for atoms at rest. Vzz is the tensor's principal value of largest size. A coupling is the size of eQVzz/h, for the isotope's tabulated quadrupole moment Q (Stone, IAEA, INDC(NDS)-0833, 2021). A site's number counts its element's sites in the structure's order.", "The gradients are those of the magnetic state, whose order, uneven filling of the orbitals or slight distortion can give a site a gradient or an asymmetry that the structure's symmetry forbids. Where it makes a site's atoms differ, the largest is given. An NQR line leaves out the hyperfine field of that order, which would split it.", "The remaining notes are on the crystal's structure and ground state.", "r²SCAN can give a metal moments that are too large, or that the real one lacks, and can choose the wrong order.", "r²SCAN's large moments on Mn made several metals' volumes over 5% too large in our tests."], "caution": "Some of these results are doubtful; see the notes after them.", "values": {"sites": {"Mn1": {"Vzz_1e21_V_per_m2": -2.78, "asymmetry": 0.56, "Vzz_axis": "at 33° to its shortest bond (to P)", "isotope": "55Mn", "quadrupole_coupling_size_MHz": 22.2, "highest_NQR_line_MHz": 6.32}, "Mn2": {"Vzz_1e21_V_per_m2": -1.3, "asymmetry": 0.81, "Vzz_axis": "at 35° to its shortest bond (to P)", "isotope": "55Mn", "quadrupole_coupling_size_MHz": 10.4, "highest_NQR_line_MHz": 2.83}, "Mn3": {"Vzz_1e21_V_per_m2": -3.39, "asymmetry": 0.25, "Vzz_axis": "at 30° to its shortest bond (to P)", "isotope": "55Mn", "quadrupole_coupling_size_MHz": 27.1, "highest_NQR_line_MHz": 8.03}, "Mn4": {"Vzz_1e21_V_per_m2": -3.84, "asymmetry": 0.08, "Vzz_axis": "towards a neighbouring P", "isotope": "55Mn", "quadrupole_coupling_size_MHz": 30.6, "highest_NQR_line_MHz": 9.17}, "Mn5": {"Vzz_1e21_V_per_m2": -4.38, "asymmetry": 0.35, "Vzz_axis": "at 23° to its shortest bond (to P)", "isotope": "55Mn", "quadrupole_coupling_size_MHz": 34.9, "highest_NQR_line_MHz": 10.2}, "P1": {"Vzz_1e21_V_per_m2": -1.91, "asymmetry": 0.21}, "P2": {"Vzz_1e21_V_per_m2": -2.37, "asymmetry": 0.26}, "P3": {"Vzz_1e21_V_per_m2": -3.52, "asymmetry": 0.17}}}, "structure": {"cell": {"a": 12.918, "b": 3.34, "c": 8.953, "beta": 100.11}, "sites": [["Mn", "2a", 0, 0, 0], ["Mn", "2c", 0, 0, 0.5], ["Mn", "4i", 0.2191, 0, 0.1674], ["Mn", "4i", 0.3378, 0, 0.5702], ["Mn", "4i", 0.434, 0, 0.2621], ["P", "4i", 0.0643, 0, 0.2706], ["P", "4i", 0.1755, 0, 0.6473], ["P", "4i", 0.3616, 0, 0.0097]], "relaxed_in": "r²SCAN", "starting_structure": "a guess, made by putting other elements into another crystal's structure, and relaxing or resizing it with learned potentials"}, "ground_state": {"method": "r²SCAN", "program": "dft", "energy_above_hull_meV_per_atom": 2, "magnetic_order": "antiferromagnetic"}, "notes_on_the_results": {"notes": ["By Löwdin's projections, Mn3's d orbitals hold 5.68 electrons, and dxy + dx²−y² − (dxz + dyz)/2 − dz² is −0.08, with z along the axis of Vzz; Mn4's d orbitals hold 5.76 electrons, and dxy + dx²−y² − (dxz + dyz)/2 − dz² is −0.16, with z along the axis of Vzz; Mn5's d orbitals hold 5.84 electrons, and dxy + dx²−y² − (dxz + dyz)/2 − dz² is −0.15, with z along the axis of Vzz. These counts move charge from anions to cations, so they compare only between sites with like neighbours, and to about 0.03 electron. A positive imbalance makes Vzz more positive, but uneven p orbitals, which aren't counted, often outweigh it.", "At P1, P2 and P3, a coarser mesh of k-points may change the gradient by up to a quarter, or by 0.04 × 10²¹ V/m² where it is small.", "Where the asymmetry is near 1, Vzz's sign and axis say little."]}, "run_times": {"this_property": ["r²SCAN single point with electric field gradients, 2 runs (28 atoms, spin-polarised): 97 s (264 k-points) and 1.9 min (140 k-points) on 16 vCPUs.", "r²SCAN single point (28 atoms, 270 k-points, spin-polarised): 2.8 min on 16 vCPUs (AMD EPYC).", "Together these used 1.7 vCPU-hours."]}}